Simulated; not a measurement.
{"material": "amorphous Si₀.₉Zn₀.₁O₁.₉ on InGaP₂", "family": "amorphous insulators on silicon, germanium and other cubic channels", "design": {"channel": "InGaP2", "host": "Si", "guest": "Zn", "share": 0.1, "nitrogen": 0}, "what": "one periodic stack of amorphous Si₀.₉Zn₀.₁O₁.₉ and InGaP₂(001), with two interfaces", "formula": "Ga24In24Zn5O109P40Si46", "method": "A stack is periodic, with two abrupt interfaces on InGaP₂(001), and has no native oxide, interlayer, hydrogen or fixed charge. Both of the channel's faces end in Ga and In. The insulator has just enough extra anions to take the electrons of the faces' cut bonds. The channel is an unstrained, ordered cell of eight atoms, and not a random alloy. The insulator was melted and quenched between the faces by the learned potential PET-MAD, with every mass set to 25 u, under restraints that keep the channel whole, its back bonds free of anions, the anions apart and the film unpolarised. Then r²SCAN relaxed it for up to about eight steps at one k-point, with the channel's inner planes held, and lined up the two sides by the potentials at their atoms. The insulator's edges are medians over 6 cells of the glass alone, which PET-MAD quenched and r²SCAN relaxed. They are from PBE0 with 1/ε∞ of exact exchange, in one snapshot of PET-MAD's zero-point and 300 K vibrations. The channel's edges are HSE06's at r²SCAN's lattice, with the valence edge raised as spin–orbit coupling raises r²SCAN's. The code is our DFT code, but for the channel's lattice and spin–orbit shift and the glass's ε∞, which are VASP's.", "check_against_measurements": {"summary": "This method failed its check, against internal photoemission from one group on 12 channels and photoemission from seven groups on silicon. Between channels, a change in the insulator's conduction edge over the channel's valence edge was 0.68 eV off (root mean square), where 0.5 was allowed and predicting no change gives 0.70. A change of insulator was 0.69 eV off for electrons, against 0.64, and 0.87 for holes, against 0.92. Without silica, both were about twice as far off as predicting no change. Against internal photoemission, the conduction edges of insulators other than silica lay 0.5 eV too low on silicon, on average, and 0.5 eV too high on germanium. Barriers for holes were 0.7 eV too high on average, and Al₂O₃'s and HfO₂'s on silicon 0.9 to 2.3 eV too high. Nine of the alloy channels weren't compared, SiGe among them. The channel's gap, which the barrier for electrons subtracts, is unchecked, as are the density, the permittivity and the bonds.", "properties": {}}, "caveats": ["The potential feels no long-range field, and it sets where the ions near the interface end up, and so the interface's dipole. Melting eight pairs again in r²SCAN moved their mean barriers by up to 0.7 eV, and the standard errors leave that out.", "A stack has a gap if r²SCAN gives it over 0.3 eV at its one k-point. The others are averaged in, and the mean is unsound if they are the majority.", "By our own rule, a cell is partly crystallised if its cations' strongest Bragg peak is over half a perfect crystal's. Glassy ones have 0.15 to 0.4 of it, and some lie between.", "The hybrid's gaps of these glasses can miss those of real films by about 2 eV either way. Silica's is 9.9 eV against a measured 8.9 (Afanas'ev and Stesmans, 2000)."], "this_stack": {"electron_barrier_ev": 2.849, "hole_barrier_ev": 4.311, "r2scan_gap_at_one_k_point_ev": 1.886}, "mean_of_all_stacks": {"electron_barrier_ev": 3.067, "hole_barrier_ev": 4.094, "percent_with_a_gap": 100.0}, "partly_crystallised": false, "strongest_bragg_peak_of_the_cations": 0.145, "mean_atom_of_the_channel_faces": {"bonds_to_insulator_anions": 2.25, "bonds_to_insulator_cations": 0.125, "bonds_along_the_face": 0.0, "share_with_under_four_bonds": 0.0}, "largest_force_left_ev_angstrom": 0.028, "quench_ps": 13.8, "structure_from_learned_potential": {"lattice_angstrom": [[11.355, 0.0, 0.0], [0.0, 11.355, 0.0], [0.0, 0.0, 33.056]], "sites_fractional": [["Ga", 0.0097, 0.0275, 0.4252], ["In", 0.2621, 0.2291, 0.4175], ["Ga", 0.9944, 0.4773, 0.42], ["In", 0.2229, 0.7183, 0.4505], ["Ga", 0.4838, 0.933, 0.4359], ["In", 0.7625, 0.2692, 0.4252], ["Ga", 0.472, 0.4895, 0.4172], ["In", 0.805, 0.7806, 0.4424], ["P", 0.1115, 0.3529, 0.3792], ["P", 0.3999, 0.0916, 0.387], ["P", 0.12, 0.8697, 0.3948], ["P", 0.3662, 0.6376, 0.3857], ["P", 0.6054, 0.3631, 0.3829], ["P", 0.8848, 0.1335, 0.3816], ["P", 0.6298, 0.8527, 0.3937], ["P", 0.8851, 0.629, 0.389], ["Ga", 0.995, 0.2439, 0.3379], ["In", 0.2437, 0.9889, 0.3446], ["Ga", 0.0028, 0.7518, 0.3457], ["In", 0.2462, 0.4988, 0.3433], ["Ga", 0.4975, 0.2376, 0.3419], ["In", 0.7438, 0.9948, 0.3459], ["Ga", 0.4983, 0.7433, 0.345], ["In", 0.7462, 0.5012, 0.3447], ["P", 0.1144, 0.125, 0.3006], ["P", 0.3856, 0.375, 0.3006], ["P", 0.1144, 0.625, 0.3006], ["P", 0.3856, 0.875, 0.3006], ["P", 0.6144, 0.125, 0.3006], ["P", 0.8856, 0.375, 0.3006], ["P", 0.6144, 0.625, 0.3006], ["P", 0.8856, 0.875, 0.3006], ["Ga", 0.0, 0.0, 0.2576], ["In", 0.25, 0.25, 0.2576], ["Ga", 0.0, 0.5, 0.2576], ["In", 0.25, 0.75, 0.2576], ["Ga", 0.5, 0.0, 0.2576], ["In", 0.75, 0.25, 0.2576], ["Ga", 0.5, 0.5, 0.2576], ["In", 0.75, 0.75, 0.2576], ["P", 0.1144, 0.375, 0.2147], ["P", 0.3856, 0.125, 0.2147], ["P", 0.1144, 0.875, 0.2147], ["P", 0.3856, 0.625, 0.2147], ["P", 0.6144, 0.375, 0.2147], ["P", 0.8856, 0.125, 0.2147], ["P", 0.6144, 0.875, 0.2147], ["P", 0.8856, 0.625, 0.2147], ["Ga", 0.0, 0.25, 0.1717], ["In", 0.25, 0.0, 0.1717], ["Ga", 0.0, 0.75, 0.1717], ["In", 0.25, 0.5, 0.1717], ["Ga", 0.5, 0.25, 0.1717], ["In", 0.75, 0.0, 0.1717], ["Ga", 0.5, 0.75, 0.1717], ["In", 0.75, 0.5, 0.1717], ["P", 0.1144, 0.125, 0.1288], ["P", 0.3856, 0.375, 0.1288], ["P", 0.1144, 0.625, 0.1288], ["P", 0.3856, 0.875, 0.1288], ["P", 0.6144, 0.125, 0.1288], ["P", 0.8856, 0.375, 0.1288], ["P", 0.6144, 0.625, 0.1288], ["P", 0.8856, 0.875, 0.1288], ["Ga", 0.9966, 0.0035, 0.0848], ["In", 0.2471, 0.2554, 0.0842], ["Ga", 0.9996, 0.5026, 0.0874], ["In", 0.2414, 0.7584, 0.0856], ["Ga", 0.5, 0.0055, 0.089], ["In", 0.7553, 0.2477, 0.0847], ["Ga", 0.4994, 0.5031, 0.0878], ["In", 0.7491, 0.7545, 0.0846], ["P", 0.1087, 0.3876, 0.0428], ["P", 0.4041, 0.1372, 0.0445], ["P", 0.1248, 0.9005, 0.0392], ["P", 0.3759, 0.6216, 0.0462], ["P", 0.6365, 0.4045, 0.0475], ["P", 0.8812, 0.1159, 0.0394], ["P", 0.6136, 0.8923, 0.0464], ["P", 0.9078, 0.641, 0.0428], ["Ga", 0.984, 0.2661, 0.0025], ["In", 0.2756, 0.0241, 0.9965], ["Ga", 0.0424, 0.7496, 0.9989], ["In", 0.2524, 0.5078, 0.9972], ["Ga", 0.5336, 0.2666, 0.0088], ["In", 0.731, 0.009, 0.9894], ["Ga", 0.471, 0.7773, 0.0138], ["In", 0.7755, 0.5212, 0.9988], ["O", 0.2941, 0.1821, 0.4857], ["O", 0.5943, 0.9427, 0.9547], ["Si", 0.1966, 0.2588, 0.9413], ["Si", 0.3127, 0.6024, 0.8403], ["O", 0.1292, 0.1704, 0.7993], ["Zn", 0.6804, 0.4228, 0.8073], ["O", 0.3459, 0.3035, 0.8282], ["O", 0.5116, 0.7161, 0.7569], ["Si", 0.9556, 0.1972, 0.5476], ["O", 0.7821, 0.9802, 0.7385], ["Si", 0.5718, 0.3574, 0.6532], ["O", 0.4545, 0.0622, 0.6311], ["O", 0.593, 0.5246, 0.451], ["O", 0.9327, 0.1423, 0.7649], ["O", 0.9995, 0.4395, 0.674], ["O", 0.9991, 0.6975, 0.5608], ["Si", 0.4313, 0.2106, 0.8063], ["Si", 0.9735, 0.6804, 0.5123], ["O", 0.0458, 0.8516, 0.8571], ["Si", 0.7512, 0.2803, 0.9536], ["O", 0.2884, 0.2052, 0.6382], ["O", 0.5283, 0.1501, 0.8347], ["O", 0.6014, 0.6784, 0.6331], ["Si", 0.2312, 0.9228, 0.7186], ["Si", 0.9712, 0.1374, 0.6409], ["O", 0.0998, 0.2731, 0.7238], ["O", 0.0662, 0.226, 0.958], ["O", 0.1599, 0.3624, 0.4862], ["O", 0.1857, 0.8107, 0.591], ["Si", 0.4541, 0.7368, 0.5076], ["O", 0.2736, 0.4035, 0.5924], ["O", 0.4183, 0.7893, 0.6043], ["O", 0.3171, 0.557, 0.7947], ["O", 0.8338, 0.5672, 0.9424], ["O", 0.9133, 0.8336, 0.7035], ["Si", 0.2735, 0.5139, 0.7512], ["Si", 0.3639, 0.1135, 0.6657], ["O", 0.5394, 0.5404, 0.9191], ["Si", 0.2518, 0.5055, 0.6276], ["O", 0.7041, 0.0963, 0.8806], ["O", 0.5595, 0.7111, 0.9753], ["Si", 0.007, 0.5032, 0.7736], ["O", 0.7432, 0.1577, 0.4717], ["Si", 0.8832, 0.4934, 0.6939], ["O", 0.3474, 0.8541, 0.9783], ["O", 0.5122, 0.0245, 0.4802], ["O", 0.8577, 0.7417, 0.8834], ["O", 0.8458, 0.7308, 0.4987], ["O", 0.218, 0.8549, 0.9102], ["O", 0.184, 0.6873, 0.9734], ["O", 0.1368, 0.5389, 0.4377], ["O", 0.8486, 0.9989, 0.9373], ["Si", 0.2745, 0.7703, 0.9459], ["O", 0.5262, 0.6163, 0.5169], ["O", 0.8958, 0.3206, 0.533], ["O", 0.6647, 0.5622, 0.786], ["O", 0.9339, 0.1625, 0.5943], ["Si", 0.7615, 0.2476, 0.6896], ["O", 0.5555, 0.0478, 0.5583], ["O", 0.2351, 0.3919, 0.9535], ["O", 0.2898, 0.0096, 0.6855], ["O", 0.8821, 0.394, 0.4547], ["Zn", 0.9526, 0.8921, 0.9055], ["O", 0.653, 0.2415, 0.6584], ["O", 0.6647, 0.1901, 0.9798], ["Zn", 0.4251, 0.2578, 0.5076], ["Si", 0.459, 0.6965, 0.6377], ["O", 0.1327, 0.5123, 0.7499], ["O", 0.3611, 0.6783, 0.9245], ["O", 0.5163, 0.3898, 0.6972], ["Si", 0.0114, 0.8675, 0.6701], ["Si", 0.8538, 0.7008, 0.93], ["O", 0.2159, 0.4216, 0.6666], ["O", 0.0042, 0.0009, 0.651], ["O", 0.0735, 0.2334, 0.6491], ["Si", 0.1572, 0.2184, 0.4936], ["O", 0.4745, 0.3317, 0.62], ["Si", 0.6792, 0.5879, 0.6603], ["Si", 0.0409, 0.2391, 0.7677], ["O", 0.3224, 0.3835, 0.7404], ["O", 0.5248, 0.3791, 0.512], ["O", 0.9364, 0.0601, 0.8699], ["Si", 0.6398, 0.6535, 0.7509], ["Si", 0.4336, 0.0637, 0.5823], ["Si", 0.0826, 0.7147, 0.5992], ["O", 0.7095, 0.2989, 0.8375], ["O", 0.8653, 0.1679, 0.6719], ["O", 0.2117, 0.2708, 0.8917], ["O", 0.3501, 0.1069, 0.7877], ["O", 0.4469, 0.6335, 0.8531], ["O", 0.0939, 0.1471, 0.4558], ["Si", 0.3158, 0.83, 0.5738], ["O", 0.883, 0.9626, 0.4554], ["Si", 0.4835, 0.6559, 0.8995], ["Si", 0.8336, 0.0955, 0.9013], ["O", 0.3017, 0.577, 0.4851], ["Si", 0.3125, 0.3548, 0.8726], ["O", 0.3816, 0.1959, 0.5673], ["O", 0.7574, 0.7839, 0.9528], ["Si", 0.7937, 0.1053, 0.7601], ["Zn", 0.9446, 0.9805, 0.8215], ["Si", 0.582, 0.9677, 0.5183], ["Si", 0.5219, 0.4038, 0.9302], ["Si", 0.5913, 0.4973, 0.4991], ["O", 0.3408, 0.3954, 0.439], ["Si", 0.4036, 0.7289, 0.7258], ["O", 0.8426, 0.2228, 0.9225], ["O", 0.9087, 0.0873, 0.5217], ["O", 0.9758, 0.7653, 0.9486], ["O", 0.3317, 0.7545, 0.533], ["O", 0.4386, 0.3459, 0.8962], ["Si", 0.2363, 0.4685, 0.4649], ["Zn", 0.9392, 0.7202, 0.8324], ["Si", 0.6691, 0.1647, 0.8394], ["O", 0.4171, 0.1878, 0.703], ["Si", 0.8644, 0.4331, 0.5037], ["O", 0.1698, 0.9922, 0.7559], ["Si", 0.2196, 0.0578, 0.7961], ["O", 0.7223, 0.1995, 0.7337], ["O", 0.7212, 0.9586, 0.5103], ["O", 0.375, 0.5781, 0.6345], ["O", 0.8408, 0.3471, 0.9854], ["O", 0.0973, 0.2001, 0.5373], ["Si", 0.1009, 0.3411, 0.6797], ["O", 0.7948, 0.3824, 0.699], ["O", 0.1354, 0.8498, 0.6935], ["O", 0.5016, 0.2781, 0.7697], ["O", 0.6601, 0.3634, 0.9302], ["O", 0.2269, 0.9671, 0.8348], ["O", 0.7315, 0.4794, 0.5119], ["O", 0.2821, 0.1508, 0.9546], ["O", 0.7407, 0.0892, 0.8048], ["O", 0.2687, 0.4913, 0.8676], ["O", 0.6326, 0.5948, 0.7062], ["O", 0.9902, 0.3621, 0.7851], ["O", 0.3262, 0.6101, 0.7204], ["O", 0.4148, 0.7916, 0.462], ["Si", 0.8402, 0.8515, 0.745], ["O", 0.9626, 0.5348, 0.5084], ["O", 0.8223, 0.592, 0.6646], ["O", 0.2374, 0.7247, 0.8443], ["Si", 0.813, 0.0468, 0.4889], ["O", 0.469, 0.3752, 0.9744], ["O", 0.0032, 0.7699, 0.635], ["Si", 0.1878, 0.8495, 0.8608], ["O", 0.9159, 0.853, 0.7873], ["O", 0.1475, 0.5925, 0.6136], ["Si", 0.3489, 0.2886, 0.6042], ["O", 0.6506, 0.4644, 0.6382], ["O", 0.9107, 0.5415, 0.7389], ["O", 0.9964, 0.5811, 0.8126], ["O", 0.076, 0.7396, 0.486], ["Si", 0.4378, 0.3106, 0.727], ["O", 0.3356, 0.9707, 0.5677], ["O", 0.5725, 0.7665, 0.9003], ["O", 0.5436, 0.8343, 0.5262], ["O", 0.4438, 0.7616, 0.6806], ["O", 0.7401, 0.7542, 0.75], ["Si", 0.6187, 0.8076, 0.9448], ["O", 0.3237, 0.8376, 0.741]]}, "structure_after_r2scan": {"lattice_angstrom": [[11.355, 0.0, 0.0], [0.0, 11.355, 0.0], [0.0, 0.0, 33.056]], "sites_fractional": [["Ga", 0.0062, 0.0287, 0.4256], ["In", 0.2605, 0.2291, 0.4185], ["Ga", 0.9936, 0.4774, 0.4201], ["In", 0.2222, 0.7198, 0.4502], ["Ga", 0.4826, 0.9363, 0.4354], ["In", 0.76, 0.2712, 0.4248], ["Ga", 0.4712, 0.4901, 0.4174], ["In", 0.7996, 0.7804, 0.4408], ["P", 0.1112, 0.3526, 0.3794], ["P", 0.3986, 0.0927, 0.387], ["P", 0.1172, 0.871, 0.3953], ["P", 0.3656, 0.6391, 0.3861], ["P", 0.6028, 0.3638, 0.3825], ["P", 0.8837, 0.1358, 0.3815], ["P", 0.6274, 0.8535, 0.3932], ["P", 0.8848, 0.6292, 0.3886], ["Ga", 0.9952, 0.2442, 0.3377], ["In", 0.2423, 0.9888, 0.3449], ["Ga", 0.003, 0.752, 0.3456], ["In", 0.2465, 0.4993, 0.3436], ["Ga", 0.4956, 0.237, 0.3417], ["In", 0.7437, 0.9949, 0.3459], ["Ga", 0.4979, 0.7436, 0.3449], ["In", 0.7462, 0.5011, 0.3448], ["P", 0.1144, 0.125, 0.3006], ["P", 0.3856, 0.375, 0.3006], ["P", 0.1144, 0.625, 0.3006], ["P", 0.3856, 0.875, 0.3006], ["P", 0.6144, 0.125, 0.3006], ["P", 0.8856, 0.375, 0.3006], ["P", 0.6144, 0.625, 0.3006], ["P", 0.8856, 0.875, 0.3006], ["Ga", 0.0, 0.0, 0.2576], ["In", 0.25, 0.25, 0.2576], ["Ga", 0.0, 0.5, 0.2576], ["In", 0.25, 0.75, 0.2576], ["Ga", 0.5, 0.0, 0.2576], ["In", 0.75, 0.25, 0.2576], ["Ga", 0.5, 0.5, 0.2576], ["In", 0.75, 0.75, 0.2576], ["P", 0.1144, 0.375, 0.2147], ["P", 0.3856, 0.125, 0.2147], ["P", 0.1144, 0.875, 0.2147], ["P", 0.3856, 0.625, 0.2147], ["P", 0.6144, 0.375, 0.2147], ["P", 0.8856, 0.125, 0.2147], ["P", 0.6144, 0.875, 0.2147], ["P", 0.8856, 0.625, 0.2147], ["Ga", 0.0, 0.25, 0.1717], ["In", 0.25, 0.0, 0.1717], ["Ga", 0.0, 0.75, 0.1717], ["In", 0.25, 0.5, 0.1717], ["Ga", 0.5, 0.25, 0.1717], ["In", 0.75, 0.0, 0.1717], ["Ga", 0.5, 0.75, 0.1717], ["In", 0.75, 0.5, 0.1717], ["P", 0.1144, 0.125, 0.1288], ["P", 0.3856, 0.375, 0.1288], ["P", 0.1144, 0.625, 0.1288], ["P", 0.3856, 0.875, 0.1288], ["P", 0.6144, 0.125, 0.1288], ["P", 0.8856, 0.375, 0.1288], ["P", 0.6144, 0.625, 0.1288], ["P", 0.8856, 0.875, 0.1288], ["Ga", 0.9945, 0.0042, 0.0846], ["In", 0.246, 0.255, 0.0842], ["Ga", 0.9989, 0.5023, 0.0872], ["In", 0.2392, 0.7592, 0.0856], ["Ga", 0.4994, 0.0054, 0.0888], ["In", 0.7542, 0.2478, 0.0848], ["Ga", 0.4972, 0.5041, 0.0878], ["In", 0.7484, 0.7543, 0.0848], ["P", 0.1045, 0.3836, 0.0423], ["P", 0.4, 0.1343, 0.044], ["P", 0.1191, 0.8976, 0.0386], ["P", 0.3698, 0.6184, 0.046], ["P", 0.6304, 0.401, 0.0471], ["P", 0.8751, 0.1128, 0.039], ["P", 0.6089, 0.888, 0.0458], ["P", 0.9023, 0.6372, 0.0425], ["Ga", 0.9766, 0.2628, 0.0021], ["In", 0.2697, 0.0207, 0.9964], ["Ga", 0.0342, 0.7452, 0.9986], ["In", 0.2471, 0.5026, 0.9964], ["Ga", 0.5271, 0.264, 0.008], ["In", 0.7207, 0.0051, 0.9887], ["Ga", 0.463, 0.7739, 0.0134], ["In", 0.7668, 0.5166, 0.9989], ["O", 0.293, 0.1852, 0.4864], ["O", 0.582, 0.9408, 0.9537], ["Si", 0.187, 0.255, 0.9407], ["Si", 0.3001, 0.5972, 0.84], ["O", 0.1124, 0.1656, 0.7979], ["Zn", 0.6637, 0.4202, 0.8076], ["O", 0.3352, 0.2987, 0.8279], ["O", 0.4972, 0.7116, 0.7562], ["Si", 0.9527, 0.1985, 0.5463], ["O", 0.7663, 0.9746, 0.7385], ["Si", 0.5559, 0.3555, 0.6533], ["O", 0.442, 0.062, 0.6305], ["O", 0.5907, 0.5242, 0.4517], ["O", 0.9181, 0.1403, 0.7606], ["O", 0.986, 0.4385, 0.6733], ["O", 0.991, 0.6993, 0.5593], ["Si", 0.4174, 0.2033, 0.806], ["Si", 0.9689, 0.6829, 0.5108], ["O", 0.0318, 0.843, 0.8576], ["Si", 0.7434, 0.2777, 0.9527], ["O", 0.2715, 0.2003, 0.6374], ["O", 0.515, 0.1407, 0.8336], ["O", 0.587, 0.6765, 0.6327], ["Si", 0.2181, 0.9188, 0.7178], ["Si", 0.9584, 0.135, 0.6393], ["O", 0.0879, 0.2708, 0.7227], ["O", 0.0563, 0.2226, 0.9571], ["O", 0.157, 0.3635, 0.4855], ["O", 0.1762, 0.811, 0.5896], ["Si", 0.4519, 0.7416, 0.5076], ["O", 0.2568, 0.4018, 0.5918], ["O", 0.4065, 0.7902, 0.6041], ["O", 0.3034, 0.5526, 0.7944], ["O", 0.8201, 0.5643, 0.9424], ["O", 0.9013, 0.8323, 0.7029], ["Si", 0.2586, 0.5098, 0.751], ["Si", 0.3497, 0.1104, 0.6648], ["O", 0.5292, 0.5367, 0.9179], ["Si", 0.2376, 0.5048, 0.6268], ["O", 0.693, 0.091, 0.8795], ["O", 0.5477, 0.7079, 0.9739], ["Si", 0.9912, 0.4981, 0.7728], ["O", 0.7349, 0.1578, 0.4705], ["Si", 0.8681, 0.4892, 0.6931], ["O", 0.338, 0.85, 0.9775], ["O", 0.5102, 0.0266, 0.4797], ["O", 0.843, 0.7376, 0.8834], ["O", 0.8411, 0.7323, 0.4971], ["O", 0.2061, 0.8505, 0.9097], ["O", 0.1744, 0.6833, 0.9728], ["O", 0.1358, 0.5406, 0.4372], ["O", 0.8385, 0.997, 0.9365], ["Si", 0.2642, 0.7663, 0.9454], ["O", 0.5253, 0.6219, 0.517], ["O", 0.8942, 0.3237, 0.5329], ["O", 0.6513, 0.558, 0.785], ["O", 0.926, 0.1576, 0.5922], ["Si", 0.746, 0.2426, 0.6875], ["O", 0.5462, 0.0535, 0.558], ["O", 0.225, 0.3892, 0.9518], ["O", 0.2785, 0.0046, 0.6848], ["O", 0.8787, 0.395, 0.4546], ["Zn", 0.9425, 0.8884, 0.9064], ["O", 0.6367, 0.2389, 0.6565], ["O", 0.6577, 0.187, 0.9791], ["Zn", 0.4199, 0.2664, 0.5085], ["Si", 0.4449, 0.6954, 0.6371], ["O", 0.1178, 0.508, 0.7496], ["O", 0.3494, 0.6738, 0.9237], ["O", 0.5046, 0.3856, 0.698], ["Si", 0.9989, 0.8659, 0.6694], ["Si", 0.8409, 0.6978, 0.9302], ["O", 0.2021, 0.4202, 0.6658], ["O", 0.9931, 0.9998, 0.6506], ["O", 0.0576, 0.2333, 0.6481], ["Si", 0.1552, 0.2198, 0.4936], ["O", 0.4543, 0.3332, 0.6215], ["Si", 0.6641, 0.5853, 0.6596], ["Si", 0.026, 0.2351, 0.766], ["O", 0.3081, 0.3798, 0.74], ["O", 0.5208, 0.3852, 0.5145], ["O", 0.9245, 0.0561, 0.8684], ["Si", 0.6253, 0.6495, 0.75], ["Si", 0.4232, 0.066, 0.5816], ["Si", 0.0724, 0.716, 0.5981], ["O", 0.6896, 0.2964, 0.838], ["O", 0.8486, 0.1638, 0.6687], ["O", 0.2023, 0.264, 0.891], ["O", 0.3339, 0.1014, 0.7874], ["O", 0.4343, 0.6289, 0.8525], ["O", 0.0939, 0.1475, 0.4556], ["Si", 0.3067, 0.8315, 0.5728], ["O", 0.8753, 0.9637, 0.4542], ["Si", 0.4721, 0.6523, 0.8988], ["Si", 0.8227, 0.0922, 0.9001], ["O", 0.2996, 0.5773, 0.4853], ["Si", 0.3021, 0.3497, 0.8724], ["O", 0.3702, 0.1979, 0.5673], ["O", 0.7454, 0.7829, 0.9524], ["Si", 0.7795, 0.102, 0.7583], ["Zn", 0.9278, 0.9693, 0.822], ["Si", 0.5778, 0.9725, 0.5186], ["Si", 0.5123, 0.4006, 0.9296], ["Si", 0.589, 0.5012, 0.5], ["O", 0.3391, 0.3964, 0.4389], ["Si", 0.3885, 0.7246, 0.7253], ["O", 0.8319, 0.22, 0.9208], ["O", 0.9088, 0.0926, 0.5181], ["O", 0.9639, 0.7607, 0.9485], ["O", 0.327, 0.7577, 0.5319], ["O", 0.4291, 0.3422, 0.8955], ["Si", 0.2343, 0.4699, 0.4645], ["Zn", 0.9251, 0.7118, 0.8336], ["Si", 0.6552, 0.1602, 0.8388], ["O", 0.4012, 0.1855, 0.7021], ["Si", 0.8617, 0.4355, 0.5034], ["O", 0.155, 0.989, 0.7545], ["Si", 0.2028, 0.0532, 0.7952], ["O", 0.7057, 0.1924, 0.7312], ["O", 0.7178, 0.9646, 0.5121], ["O", 0.3609, 0.5773, 0.6335], ["O", 0.834, 0.3438, 0.9842], ["O", 0.095, 0.2022, 0.5374], ["Si", 0.087, 0.3399, 0.6788], ["O", 0.7816, 0.3765, 0.6975], ["O", 0.1234, 0.8459, 0.6922], ["O", 0.4871, 0.2707, 0.7693], ["O", 0.6503, 0.3601, 0.9298], ["O", 0.2085, 0.9613, 0.8336], ["O", 0.7293, 0.4812, 0.5123], ["O", 0.2732, 0.1487, 0.9548], ["O", 0.7299, 0.091, 0.8036], ["O", 0.2566, 0.4859, 0.8672], ["O", 0.617, 0.59, 0.7055], ["O", 0.9744, 0.3571, 0.7838], ["O", 0.3107, 0.606, 0.72], ["O", 0.415, 0.7942, 0.4618], ["Si", 0.8264, 0.8468, 0.7442], ["O", 0.9601, 0.5373, 0.5066], ["O", 0.8071, 0.588, 0.664], ["O", 0.224, 0.7192, 0.8439], ["Si", 0.8074, 0.0487, 0.4878], ["O", 0.4595, 0.3728, 0.9739], ["O", 0.9912, 0.7706, 0.6336], ["Si", 0.174, 0.8438, 0.8605], ["O", 0.9011, 0.8457, 0.7868], ["O", 0.1343, 0.5931, 0.6131], ["Si", 0.3316, 0.287, 0.6043], ["O", 0.634, 0.4622, 0.6376], ["O", 0.8949, 0.5366, 0.7382], ["O", 0.9798, 0.5752, 0.8119], ["O", 0.0724, 0.7417, 0.4848], ["Si", 0.4234, 0.3063, 0.7269], ["O", 0.3262, 0.9722, 0.5666], ["O", 0.5604, 0.7635, 0.8994], ["O", 0.5385, 0.8397, 0.5273], ["O", 0.4281, 0.7584, 0.6802], ["O", 0.7261, 0.7491, 0.7479], ["Si", 0.6063, 0.8058, 0.9439], ["O", 0.309, 0.8333, 0.7408]]}, "definitions": "The barrier for holes is the channel's valence edge less the insulator's, and that for electrons is the insulator's conduction edge less the channel's. By our own rule, the glass's valence edge passes over one filled level for every 20 anions, which in oxides usually puts it 0.2 to 0.7 eV under the highest, and with nitrogen can put it further. Its conduction edge passes over up to as many empty levels that are spread over fewer than ten atoms.", "run_times": ["r²SCAN and HSE06 on the channel's crystal in our DFT code (8 atoms): 85 s on 16 vCPUs (Intel Xeon).", "melt, quench and vibrations of the glass with PET-MAD, 6 runs (116 atoms): 1,247 to 2,965 s each on 4 vCPUs (AMD EPYC, Intel Xeon).", "r²SCAN relaxation of the glass in our DFT code, 6 runs (116 atoms): 167 to 259 s each on 16 vCPUs (AMD EPYC, Intel Xeon).", "levels of the glass in our DFT code, once with HSE06 and twice with dielectric-dependent PBE0, 6 runs (116 atoms): 216 to 389 s each on 16 vCPUs (AMD EPYC, Intel Xeon).", "melt and quench of the insulator on the channel with PET-MAD, 10 runs (248 atoms): 866 to 2,378 s each on 16 vCPUs (AMD EPYC, Intel Xeon).", "r²SCAN relaxation of the stack in our DFT code, 10 runs (248 atoms): 156 to 440 s each on 16 vCPUs (AMD EPYC, Intel Xeon)."]}